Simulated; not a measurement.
{"formula": "Cs3CePa3Se8", "space_group": "R-3m", "property": "relaxed structure and formation energy", "method": {"name": "r²SCAN+rVV10", "program": "dft", "known_error": "On compounds of Pa to Cm in our tests, with or without rVV10, it missed over 50 measured formation enthalpies by 0.07 to 0.08 eV per atom and 147 volumes by 2.2% on average. Its competing phases and elements may have used any of our builds. Put on one zero, their energies agreed within 0.13 meV per atom in nine of ten, but about one magnetic run in fifty ended in another state."}, "notes": ["A learned potential took the relaxation's first steps, and DFT finished it. No distortion of lower symmetry was looked for, except any that an order of spins or orbitals brings, so the crystal may be unstable against one.", "The values with spin–orbit coupling rest on a further run, with no atom moved and the spins started along c. All the others leave it out. With Pa to Cm we haven't tested the coupling's effect on the formation energy against measurement, and it can differ much between functionals and between programs.", "The hull is built from a list of measured and predicted phases of these elements, in the same method. Most of those were relaxed by a learned potential and then loosely by DFT, which in a few left the potential's cell as it was.", "In our tests the cohesive energies of Th to Cm missed by up to 1 eV per atom.", "The states at the Fermi level are averaged over about 0.1 eV.", "A label such as Se1 counts that element's sites, in the structure's order.", "The formation energy is relative to bcc Cs, fcc Ce, tetragonal Pa and trigonal Se.", "Our list of phases has no other structure of this formula, so none was compared.", "Few compounds of Pa have been made, so a missing competing phase is likelier than usual.", "r²SCAN leaves the 4f electron of trivalent Ce at the Fermi level, which can make an insulator a metal. A partly filled 4f shell has several states in r²SCAN, and a calculation can end in one that is up to 0.1 eV per atom above the lowest.", "A partly filled 5f shell has several states in r²SCAN, and a calculation can end in one that is up to 0.1 eV per atom above the lowest, with another gap and another ranking of the magnetic orders.", "The moments on protactinium are the spins alone, without the orbital moment, which opposes the spin and is usually as large or larger. The real moments on protactinium, and their order, may be quite different, or they may vanish.", "Protactinium has no stable isotope, so this crystal is radioactive.", "r²SCAN puts the filled 5f levels of protactinium too high and the empty ones too low, which can close a gap, and then makes its magnetic order unreliable.", "r²SCAN+rVV10 can give a metal moments that are too large, or that the real one lacks, and can choose the wrong order.", "The moment on Ce is the spin alone, without the orbital moment, which opposes the spin and is usually larger."], "caution": "Some of these results are doubtful; see the notes after them.", "values": {"formation_energy_eV_per_atom": -1.682, "energy_above_hull_meV_per_atom": 39, "cohesive_energy_eV_per_atom": 4.94, "band_gap_eV": 0.0, "states_at_fermi_level_per_eV_per_atom": 0.51, "unenhanced_sommerfeld_coefficient_mJ_per_K2_per_mol_of_atoms": 1.19, "density_g_per_cm3": 5.88, "volume_Å3_per_atom": 35.11, "magnetic_order": "ferromagnetic", "kind_of_order_is_decided_in_this_method": false, "net_moment_μB_per_formula_unit": 6.0, "formation_energy_with_spin_orbit_eV_per_atom": -1.677, "band_gap_with_spin_orbit_eV": 0.0, "states_at_fermi_level_with_spin_orbit_per_eV_per_atom": 0.69, "dimensions_of_bonding": 3, "is_polar": false, "nearest_neighbours_Å": {"Pa–Se": 2.91, "Ce–Se": 2.98, "Cs–Se": 3.58}, "neighbours": {"Cs": "6 Se (2 at 3.58 and 4 at 3.61 Å)", "Ce": "6 Se at 2.98 Å [CeSe₆ octahedron, angles 87 to 93°]", "Pa": "6 Se (4 at 2.91 and 2 at 2.94 Å) [PaSe₆ octahedron]", "Se1": "3 Pa at 2.94 Å and 3 Cs at 3.58 Å", "Se2": "2 Pa at 2.91 Å, 1 Ce at 2.98 Å and 2 Cs at 3.61 Å"}, "lowest_mixture_of_other_formulas": [{"formula": "Cs2Pa2Se5", "space_group": "Cmce", "share_of_atoms": 0.5, "formation_energy_eV_per_atom": -1.666, "structure_is_from": "Alexandria"}, {"formula": "CsCeSe2", "space_group": "R-3m", "share_of_atoms": 0.267, "formation_energy_eV_per_atom": -2.023, "structure_is_by_analogy": true}, {"formula": "CsPa3Se4", "space_group": "P6_3/mmc", "share_of_atoms": 0.178, "formation_energy_eV_per_atom": -1.463, "structure_is_by_analogy": true}, {"formula": "Pa2Se3", "space_group": "Pnma", "share_of_atoms": 0.056, "formation_energy_eV_per_atom": -1.588, "structure_is_by_analogy": true}], "energy_above_that_mixture_meV_per_atom": 39}, "structure": {"cell": {"a": 8.468, "c": 25.444}, "sites": [["Cs", "9d", 0.5, 0, 0.5], ["Ce", "3a", 0, 0, 0], ["Pa", "9e", 0.5, 0, 0], ["Se", "6c", 0, 0, 0.2694], ["Se", "18h", 0.1628, 0.8372, 0.6032]], "relaxed_in": "r²SCAN+rVV10", "before_relaxation": {"source": "a calculated one from the Alexandria database", "space_group": "R-3m", "cell": {"a": 8.442, "c": 25.836}, "sites": [["Cs", "9d", 0.5, 0, 0.5], ["Ce", "3a", 0, 0, 0], ["Pa", "9e", 0.5, 0, 0], ["Se", "6c", 0, 0, 0.2703], ["Se", "18h", 0.1617, 0.8383, 0.6038]]}}, "notes_on_the_results": {"notes": ["Through its 6 Se, Ce shares edges with 6 Pa. Through its 6 Se, Pa shares edges with 2 Ce and 4 Pa. That count leaves out Cs.", "The magnetic order is undecided, since the lowest states are too close to rank with confidence.", "The magnetic order is in doubt, since the runs that ranked the orders may have filled the orbitals differently.", "Spin–orbit coupling's change in the states at the Fermi level is so large that it may come from a sharp peak in the density of states, and is then unreliable."]}, "run_times": {"relaxation_and_ground_state": ["The learned potential PET-MAD, first guess at the structure, which DFT may not use (15 atoms): 8 s on 4 vCPUs (AMD EPYC).", "r²SCAN+rVV10 single point (15 atoms, 25 k-points, spin-polarised): 3.3 min on 4 vCPUs (Intel Xeon).", "r²SCAN+rVV10 single point, 8 runs (spin-polarised): from 76 s (15 atoms, 98 k-points, light settings) to 50 min (30 atoms, 49 k-points, light settings) on 16 vCPUs (Intel Xeon), summing to 94 min.", "r²SCAN+rVV10 single point (30 atoms, 54 k-points, spin-polarised, light settings): 28 min on 32 vCPUs (Intel Xeon).", "r²SCAN+rVV10 relaxation, 4 runs (spin-polarised): from 3.5 min (15 atoms, 196 k-points, 2 steps) to 12 min (30 atoms, 100 k-points, 4 steps) on 16 vCPUs (Intel Xeon), summing to 26 min.", "r²SCAN+rVV10 relaxation (30 atoms, 100 k-points, spin-polarised, 4 steps): 17 min on 32 vCPUs (Intel Xeon).", "r²SCAN+rVV10 single point (15 atoms, 108 k-points, light settings): 8 s on 16 vCPUs (Intel Xeon).", "r²SCAN+rVV10 single point, with its SCF unconverged (30 atoms, 54 k-points, spin-polarised, light settings): 32 min on 16 vCPUs (Intel Xeon).", "r²SCAN+rVV10 single point with band energies, 2 runs (15 atoms, 196 k-points, spin-polarised): 3.4 min (bands at 18 k-points) and 4.2 min (bands at 65 k-points) on 16 vCPUs (Intel Xeon).", "r²SCAN+rVV10 single point with density of states (15 atoms, 50 k-points, 400-point k-mesh for the density of states, spin-polarised): 2.2 min on 16 vCPUs (Intel Xeon).", "r²SCAN+rVV10+SOC single point with density of states (15 atoms, 50 k-points, 400-point k-mesh for the density of states): 13 min on 16 vCPUs (Intel Xeon).", "Together these used 71 vCPU-hours."]}}